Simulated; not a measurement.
{"formula": "CaCo3(P2O7)2", "space_group": "P2_1/c", "property": "infrared spectrum", "method": {"name": "r²SCAN+U (U = 2.3 eV on Co), from the harmonic vibrations at Γ and the Born charges, with those charges from Berry phases, and with the electronic permittivity in HSE06", "program": "dft", "known_error": "In our tests of r²SCAN on 200 measured infrared and Raman lines of 41 crystals, half of the frequencies were within 1.6% and nine in ten within 7%, soft ones worst, but no intensity was compared with a measurement; none of those tests was on a magnet."}, "notes": ["In our tests HSE06's electronic permittivity was 5% below the measured one in MnO, and 7 to 25% below PBEsol+U's in four oxides.", "By symmetry, the optical modes are 30Ag + 30Bg, seen in Raman spectra alone; and 35Au + 34Bu, seen in infrared spectra alone.", "Only a few kinds of bond are examined in naming a mode's motion, so it may also stretch others.", "The lines are at their harmonic, transverse frequencies. Stability away from Γ wasn't calculated. Intensities are areas, averaged over directions and for a mole of the formula as it's written. A relative one has the largest as 100, and is null where symmetry forbids the line. Brackets give the direction of the field that is absorbed. Only the main shares of the kinetic energy are given.", "The remaining notes are on the crystal's structure and ground state.", "In our tests on oxides, the gap in r²SCAN with a U missed measured ones by 0.5 eV on average, and was about as often too wide as too narrow.", "r²SCAN+U can choose the wrong magnetic order, or give one to a crystal that really has none."], "caution": "Some of these results are doubtful; see the notes after them.", "values": {"infrared_active_lines": 69, "strongest_line_cm-1": 1000, "its_intensity_km_per_mol": 1780, "total_intensity_km_per_mol": 15081, "highest_polar_longitudinal_frequency_cm-1": 1234, "lines": [{"frequency_cm-1": 94, "symmetry": "Au (∥ b)", "relative_intensity": 0, "raman_active": false, "kinetic_energy": "Ca 43%, O 23%, Co 20%"}, {"frequency_cm-1": 94, "symmetry": "Ag", "relative_intensity": null, "raman_active": true, "kinetic_energy": "O 74%"}, {"frequency_cm-1": 99, "symmetry": "Bu (⊥ b)", "relative_intensity": 4, "raman_active": false, "kinetic_energy": "Ca 54%, O 29%"}, {"frequency_cm-1": 111, "symmetry": "Bu (⊥ b)", "relative_intensity": 2, "raman_active": false, "kinetic_energy": "Ca 50%, Co 36%"}, {"frequency_cm-1": 120, "symmetry": "Au (∥ b)", "relative_intensity": 0, "raman_active": false, "kinetic_energy": "Co 52%, O 29%"}, {"frequency_cm-1": 127, "symmetry": "Au (∥ b)", "relative_intensity": 0, "raman_active": false, "kinetic_energy": "Co 49%, O 29%"}, {"frequency_cm-1": 131, "symmetry": "Bg", "relative_intensity": null, "raman_active": true, "kinetic_energy": "O 62%, P 21%, Co 18%"}, {"frequency_cm-1": 131, "symmetry": "Bu (⊥ b)", "relative_intensity": 0, "raman_active": false, "kinetic_energy": "Co 43%, O 38%"}, {"frequency_cm-1": 132, "symmetry": "Bg", "relative_intensity": null, "raman_active": true, "kinetic_energy": "Co 44%, O 38%, P 18%"}, {"frequency_cm-1": 137, "symmetry": "Au (∥ b)", "relative_intensity": 6, "raman_active": false, "kinetic_energy": "Ca 75%"}, {"frequency_cm-1": 138, "symmetry": "Ag", "relative_intensity": null, "raman_active": true, "kinetic_energy": "O 50%, Co 35%, P 16%"}, {"frequency_cm-1": 146, "symmetry": "Au (∥ b)", "relative_intensity": 0, "raman_active": false, "kinetic_energy": "Ca 40%, Co 36%, O 18%"}, {"frequency_cm-1": 146, "symmetry": "Ag", "relative_intensity": null, "raman_active": true, "kinetic_energy": "O 56%, Co 24%, P 20%"}, {"frequency_cm-1": 147, "symmetry": "Bu (⊥ b)", "relative_intensity": 2, "raman_active": false, "kinetic_energy": "O 52%, Co 29%, Ca 15%"}, {"frequency_cm-1": 148, "symmetry": "Bu (⊥ b)", "relative_intensity": 1, "raman_active": false, "kinetic_energy": "O 40%, Ca 24%, Co 21%"}, {"frequency_cm-1": 153, "symmetry": "Bg", "relative_intensity": null, "raman_active": true, "kinetic_energy": "O 59%, P 28%", "motion": "shifts P₂O₇ groups"}, {"frequency_cm-1": 155, "symmetry": "Au (∥ b)", "relative_intensity": 1, "raman_active": false, "kinetic_energy": "O 50%, Co 36%"}, {"frequency_cm-1": 163, "symmetry": "Bu (⊥ b)", "relative_intensity": 0, "raman_active": false, "kinetic_energy": "Co 58%, Ca 32%"}, {"frequency_cm-1": 166, "symmetry": "Ag", "relative_intensity": null, "raman_active": true, "kinetic_energy": "O 53%, P 25%, Co 22%"}, {"frequency_cm-1": 167, "symmetry": "Bu (⊥ b)", "relative_intensity": 3, "raman_active": false, "kinetic_energy": "O 62%, Co 16%"}, {"frequency_cm-1": 168, "symmetry": "Bg", "relative_intensity": null, "raman_active": true, "kinetic_energy": "O 63%, Co 23%"}, {"frequency_cm-1": 174, "symmetry": "Au (∥ b)", "relative_intensity": 3, "raman_active": false, "kinetic_energy": "O 50%, Co 18%, P 17%"}, {"frequency_cm-1": 179, "symmetry": "Ag", "relative_intensity": null, "raman_active": true, "kinetic_energy": "Co 51%, O 32%, P 18%"}, {"frequency_cm-1": 184, "symmetry": "Bg", "relative_intensity": null, "raman_active": true, "kinetic_energy": "O 78%", "motion": "turns P₂O₇ groups"}, {"frequency_cm-1": 185, "symmetry": "Bu (⊥ b)", "relative_intensity": 5, "raman_active": false, "kinetic_energy": "O 40%, Co 26%, Ca 23%"}, {"frequency_cm-1": 186, "symmetry": "Au (∥ b)", "relative_intensity": 0, "raman_active": false, "kinetic_energy": "O 46%, Co 32%"}, {"frequency_cm-1": 192, "symmetry": "Ag", "relative_intensity": null, "raman_active": true, "kinetic_energy": "O 63%, Co 20%, P 18%", "motion": "turns P₂O₇ groups"}, {"frequency_cm-1": 199, "symmetry": "Au (∥ b)", "relative_intensity": 2, "raman_active": false, "kinetic_energy": "Co 45%, O 37%"}, {"frequency_cm-1": 202, "symmetry": "Bg", "relative_intensity": null, "raman_active": true, "kinetic_energy": "Co 64%, O 31%"}, {"frequency_cm-1": 205, "symmetry": "Bu (⊥ b)", "relative_intensity": 10, "raman_active": false, "kinetic_energy": "Ca 37%, Co 28%, O 26%"}, {"frequency_cm-1": 209, "symmetry": "Au (∥ b)", "relative_intensity": 1, "raman_active": false, "kinetic_energy": "O 44%, Ca 31%, Co 22%"}, {"frequency_cm-1": 211, "symmetry": "Ag", "relative_intensity": null, "raman_active": true, "kinetic_energy": "Co 55%, O 42%"}, {"frequency_cm-1": 213, "symmetry": "Bg", "relative_intensity": null, "raman_active": true, "kinetic_energy": "Co 58%, O 40%"}, {"frequency_cm-1": 216, "symmetry": "Bu (⊥ b)", "relative_intensity": 4, "raman_active": false, "kinetic_energy": "O 48%, Co 30%"}, {"frequency_cm-1": 217, "symmetry": "Au (∥ b)", "relative_intensity": 1, "raman_active": false, "kinetic_energy": "Co 47%, O 35%"}, {"frequency_cm-1": 218, "symmetry": "Au (∥ b)", "relative_intensity": 1, "raman_active": false, "kinetic_energy": "O 42%, Co 33%, Ca 16%"}, {"frequency_cm-1": 227, "symmetry": "Ag", "relative_intensity": null, "raman_active": true, "kinetic_energy": "O 83%, P 15%", "motion": "turns P₂O₇ groups"}, {"frequency_cm-1": 237, "symmetry": "Bg", "relative_intensity": null, "raman_active": true, "kinetic_energy": "O 74%, Co 15%"}, {"frequency_cm-1": 237, "symmetry": "Au (∥ b)", "relative_intensity": 9, "raman_active": false, "kinetic_energy": "O 61%, Co 26%"}, {"frequency_cm-1": 238, "symmetry": "Bu (⊥ b)", "relative_intensity": 1, "raman_active": false, "kinetic_energy": "O 43%, Co 43%"}, {"frequency_cm-1": 238, "symmetry": "Bg", "relative_intensity": null, "raman_active": true, "kinetic_energy": "O 72%, P 17%"}, {"frequency_cm-1": 243, "symmetry": "Ag", "relative_intensity": null, "raman_active": true, "kinetic_energy": "O 77%, Co 16%", "motion": "bends P₂O₇ groups"}, {"frequency_cm-1": 244, "symmetry": "Au (∥ b)", "relative_intensity": 4, "raman_active": false, "kinetic_energy": "O 86%", "motion": "bends P₂O₇ groups"}, {"frequency_cm-1": 248, "symmetry": "Ag", "relative_intensity": null, "raman_active": true, "kinetic_energy": "O 71%, Co 16%"}, {"frequency_cm-1": 249, "symmetry": "Bg", "relative_intensity": null, "raman_active": true, "kinetic_energy": "O 71%, Co 18%"}, {"frequency_cm-1": 250, "symmetry": "Bu (⊥ b)", "relative_intensity": 24, "raman_active": false, "kinetic_energy": "Co 66%, O 25%"}, {"frequency_cm-1": 254, "symmetry": "Bu (⊥ b)", "relative_intensity": 19, "raman_active": false, "kinetic_energy": "O 54%, Co 37%", "motion": "stretches Co–O"}, {"frequency_cm-1": 263, "symmetry": "Ag", "relative_intensity": null, "raman_active": true, "kinetic_energy": "O 53%, Co 32%", "motion": "stretches Co–O"}, {"frequency_cm-1": 264, "symmetry": "Bg", "relative_intensity": null, "raman_active": true, "kinetic_energy": "O 71%, P 25%", "motion": "shifts P₂O₇ groups"}, {"frequency_cm-1": 264, "symmetry": "Au (∥ b)", "relative_intensity": 0, "raman_active": false, "kinetic_energy": "Co 56%, O 34%"}, {"frequency_cm-1": 267, "symmetry": "Bu (⊥ b)", "relative_intensity": 18, "raman_active": false, "kinetic_energy": "O 72%, Co 23%"}, {"frequency_cm-1": 281, "symmetry": "Bg", "relative_intensity": null, "raman_active": true, "kinetic_energy": "O 83%", "motion": "bends P₂O₇ groups"}, {"frequency_cm-1": 286, "symmetry": "Bu (⊥ b)", "relative_intensity": 0, "raman_active": false, "kinetic_energy": "O 56%, Co 30%"}, {"frequency_cm-1": 291, "symmetry": "Au (∥ b)", "relative_intensity": 0, "raman_active": false, "kinetic_energy": "O 47%, Co 43%", "motion": "stretches Co–O"}, {"frequency_cm-1": 292, "symmetry": "Bu (⊥ b)", "relative_intensity": 7, "raman_active": false, "kinetic_energy": "O 74%", "motion": "bends P₂O₇ groups"}, {"frequency_cm-1": 295, "symmetry": "Ag", "relative_intensity": null, "raman_active": true, "kinetic_energy": "O 78%", "motion": "bends P₂O₇ groups"}, {"frequency_cm-1": 304, "symmetry": "Au (∥ b)", "relative_intensity": 6, "raman_active": false, "kinetic_energy": "O 76%", "motion": "bends P₂O₇ groups"}, {"frequency_cm-1": 364, "symmetry": "Au (∥ b)", "relative_intensity": 0, "raman_active": false, "kinetic_energy": "O 86%", "motion": "bends P₂O₇ groups"}, {"frequency_cm-1": 365, "symmetry": "Ag", "relative_intensity": null, "raman_active": true, "kinetic_energy": "O 93%", "motion": "bends P₂O₇ groups"}, {"frequency_cm-1": 368, "symmetry": "Ag", "relative_intensity": null, "raman_active": true, "kinetic_energy": "O 92%", "motion": "bends P₂O₇ groups"}, {"frequency_cm-1": 370, "symmetry": "Bg", "relative_intensity": null, "raman_active": true, "kinetic_energy": "O 86%", "motion": "bends P₂O₇ groups"}, {"frequency_cm-1": 373, "symmetry": "Ag", "relative_intensity": null, "raman_active": true, "kinetic_energy": "O 95%", "motion": "bends P₂O₇ groups"}, {"frequency_cm-1": 380, "symmetry": "Bu (⊥ b)", "relative_intensity": 0, "raman_active": false, "kinetic_energy": "O 87%", "motion": "bends P₂O₇ groups"}, {"frequency_cm-1": 382, "symmetry": "Au (∥ b)", "relative_intensity": 0, "raman_active": false, "kinetic_energy": "O 85%", "motion": "bends P₂O₇ groups"}, {"frequency_cm-1": 383, "symmetry": "Bg", "relative_intensity": null, "raman_active": true, "kinetic_energy": "O 87%", "motion": "bends P₂O₇ groups"}, {"frequency_cm-1": 396, "symmetry": "Au (∥ b)", "relative_intensity": 0, "raman_active": false, "kinetic_energy": "O 92%", "motion": "bends P₂O₇ groups"}, {"frequency_cm-1": 399, "symmetry": "Bu (⊥ b)", "relative_intensity": 0, "raman_active": false, "kinetic_energy": "O 82%", "motion": "bends P₂O₇ groups"}, {"frequency_cm-1": 409, "symmetry": "Bu (⊥ b)", "relative_intensity": 2, "raman_active": false, "kinetic_energy": "O 83%", "motion": "bends P₂O₇ groups"}, {"frequency_cm-1": 410, "symmetry": "Bg", "relative_intensity": null, "raman_active": true, "kinetic_energy": "O 90%", "motion": "bends P₂O₇ groups"}, {"frequency_cm-1": 453, "symmetry": "Bu (⊥ b)", "relative_intensity": 6, "raman_active": false, "kinetic_energy": "O 90%", "motion": "bends P₂O₇ groups"}, {"frequency_cm-1": 454, "symmetry": "Bg", "relative_intensity": null, "raman_active": true, "kinetic_energy": "O 85%", "motion": "bends P₂O₇ groups"}, {"frequency_cm-1": 465, "symmetry": "Ag", "relative_intensity": null, "raman_active": true, "kinetic_energy": "O 91%", "motion": "bends P₂O₇ groups"}, {"frequency_cm-1": 469, "symmetry": "Bg", "relative_intensity": null, "raman_active": true, "kinetic_energy": "O 95%", "motion": "bends P₂O₇ groups"}, {"frequency_cm-1": 470, "symmetry": "Au (∥ b)", "relative_intensity": 1, "raman_active": false, "kinetic_energy": "O 86%", "motion": "bends P₂O₇ groups"}, {"frequency_cm-1": 474, "symmetry": "Bu (⊥ b)", "relative_intensity": 2, "raman_active": false, "kinetic_energy": "O 92%", "motion": "bends P₂O₇ groups"}, {"frequency_cm-1": 486, "symmetry": "Ag", "relative_intensity": null, "raman_active": true, "kinetic_energy": "O 92%", "motion": "bends P₂O₇ groups"}, {"frequency_cm-1": 492, "symmetry": "Au (∥ b)", "relative_intensity": 2, "raman_active": false, "kinetic_energy": "O 82%, P 16%", "motion": "bends P₂O₇ groups"}, {"frequency_cm-1": 511, "symmetry": "Bg", "relative_intensity": null, "raman_active": true, "kinetic_energy": "O 73%, P 26%", "motion": "bends P₂O₇ groups"}, {"frequency_cm-1": 513, "symmetry": "Ag", "relative_intensity": null, "raman_active": true, "kinetic_energy": "O 73%, P 27%", "motion": "bends P₂O₇ groups"}, {"frequency_cm-1": 517, "symmetry": "Bu (⊥ b)", "relative_intensity": 5, "raman_active": false, "kinetic_energy": "O 77%, P 21%", "motion": "bends P₂O₇ groups"}, {"frequency_cm-1": 525, "symmetry": "Au (∥ b)", "relative_intensity": 0, "raman_active": false, "kinetic_energy": "O 83%, P 15%", "motion": "bends P₂O₇ groups"}, {"frequency_cm-1": 528, "symmetry": "Ag", "relative_intensity": null, "raman_active": true, "kinetic_energy": "O 71%, P 28%", "motion": "bends P₂O₇ groups"}, {"frequency_cm-1": 533, "symmetry": "Au (∥ b)", "relative_intensity": 7, "raman_active": false, "kinetic_energy": "O 71%, P 27%", "motion": "bends P₂O₇ groups"}, {"frequency_cm-1": 537, "symmetry": "Bu (⊥ b)", "relative_intensity": 3, "raman_active": false, "kinetic_energy": "O 72%, P 26%", "motion": "bends P₂O₇ groups"}, {"frequency_cm-1": 537, "symmetry": "Bg", "relative_intensity": null, "raman_active": true, "kinetic_energy": "O 77%, P 22%", "motion": "bends P₂O₇ groups"}, {"frequency_cm-1": 550, "symmetry": "Ag", "relative_intensity": null, "raman_active": true, "kinetic_energy": "O 70%, P 29%", "motion": "bends P₂O₇ groups"}, {"frequency_cm-1": 551, "symmetry": "Au (∥ b)", "relative_intensity": 33, "raman_active": false, "kinetic_energy": "O 67%, P 30%", "motion": "bends P₂O₇ groups"}, {"frequency_cm-1": 557, "symmetry": "Bg", "relative_intensity": null, "raman_active": true, "kinetic_energy": "O 64%, P 36%", "motion": "bends P₂O₇ groups"}, {"frequency_cm-1": 563, "symmetry": "Bu (⊥ b)", "relative_intensity": 22, "raman_active": false, "kinetic_energy": "O 73%, P 25%", "motion": "bends P₂O₇ groups"}, {"frequency_cm-1": 567, "symmetry": "Bu (⊥ b)", "relative_intensity": 36, "raman_active": false, "kinetic_energy": "O 69%, P 28%", "motion": "bends P₂O₇ groups"}, {"frequency_cm-1": 579, "symmetry": "Au (∥ b)", "relative_intensity": 9, "raman_active": false, "kinetic_energy": "O 74%, P 24%", "motion": "bends P₂O₇ groups"}, {"frequency_cm-1": 580, "symmetry": "Ag", "relative_intensity": null, "raman_active": true, "kinetic_energy": "O 74%, P 25%", "motion": "bends P₂O₇ groups"}, {"frequency_cm-1": 584, "symmetry": "Bg", "relative_intensity": null, "raman_active": true, "kinetic_energy": "O 80%, P 20%", "motion": "bends P₂O₇ groups"}, {"frequency_cm-1": 600, "symmetry": "Au (∥ b)", "relative_intensity": 4, "raman_active": false, "kinetic_energy": "O 81%, P 18%", "motion": "bends P₂O₇ groups"}, {"frequency_cm-1": 609, "symmetry": "Ag", "relative_intensity": null, "raman_active": true, "kinetic_energy": "O 78%, P 21%", "motion": "bends P₂O₇ groups"}, {"frequency_cm-1": 620, "symmetry": "Bg", "relative_intensity": null, "raman_active": true, "kinetic_energy": "O 87%", "motion": "bends P₂O₇ groups"}, {"frequency_cm-1": 623, "symmetry": "Bu (⊥ b)", "relative_intensity": 4, "raman_active": false, "kinetic_energy": "O 83%, P 15%", "motion": "bends P₂O₇ groups"}, {"frequency_cm-1": 730, "symmetry": "Ag", "relative_intensity": null, "raman_active": true, "kinetic_energy": "P 52%, O 47%", "motion": "stretches P–O symmetrically"}, {"frequency_cm-1": 730, "symmetry": "Au (∥ b)", "relative_intensity": 4, "raman_active": false, "kinetic_energy": "P 53%, O 46%", "motion": "stretches P–O symmetrically"}, {"frequency_cm-1": 743, "symmetry": "Bg", "relative_intensity": null, "raman_active": true, "kinetic_energy": "P 50%, O 50%", "motion": "stretches P–O symmetrically"}, {"frequency_cm-1": 744, "symmetry": "Bu (⊥ b)", "relative_intensity": 5, "raman_active": false, "kinetic_energy": "P 50%, O 50%", "motion": "stretches P–O symmetrically"}, {"frequency_cm-1": 925, "symmetry": "Bg", "relative_intensity": null, "raman_active": true, "kinetic_energy": "O 82%, P 18%", "motion": "stretches P–O"}, {"frequency_cm-1": 927, "symmetry": "Ag", "relative_intensity": null, "raman_active": true, "kinetic_energy": "O 82%, P 18%", "motion": "stretches P–O"}, {"frequency_cm-1": 935, "symmetry": "Au (∥ b)", "relative_intensity": 45, "raman_active": false, "kinetic_energy": "O 83%, P 17%", "motion": "stretches P–O"}, {"frequency_cm-1": 941, "symmetry": "Bu (⊥ b)", "relative_intensity": 56, "raman_active": false, "kinetic_energy": "O 83%, P 17%", "motion": "stretches P–O"}, {"frequency_cm-1": 1000, "symmetry": "Bu (⊥ b)", "relative_intensity": 100, "raman_active": false, "kinetic_energy": "O 72%, P 28%", "motion": "stretches P–O"}, {"frequency_cm-1": 1002, "symmetry": "Au (∥ b)", "relative_intensity": 2, "raman_active": false, "kinetic_energy": "O 73%, P 27%", "motion": "stretches P–O"}, {"frequency_cm-1": 1026, "symmetry": "Bg", "relative_intensity": null, "raman_active": true, "kinetic_energy": "O 82%, P 18%", "motion": "stretches P–O"}, {"frequency_cm-1": 1034, "symmetry": "Ag", "relative_intensity": null, "raman_active": true, "kinetic_energy": "O 89%", "motion": "stretches P–O antisymmetrically"}, {"frequency_cm-1": 1038, "symmetry": "Au (∥ b)", "relative_intensity": 10, "raman_active": false, "kinetic_energy": "O 95%", "motion": "stretches P–O"}, {"frequency_cm-1": 1039, "symmetry": "Bg", "relative_intensity": null, "raman_active": true, "kinetic_energy": "O 90%", "motion": "stretches P–O"}, {"frequency_cm-1": 1042, "symmetry": "Bu (⊥ b)", "relative_intensity": 21, "raman_active": false, "kinetic_energy": "O 93%", "motion": "stretches P–O antisymmetrically"}, {"frequency_cm-1": 1044, "symmetry": "Ag", "relative_intensity": null, "raman_active": true, "kinetic_energy": "O 82%, P 18%", "motion": "stretches P–O symmetrically"}, {"frequency_cm-1": 1051, "symmetry": "Ag", "relative_intensity": null, "raman_active": true, "kinetic_energy": "O 64%, P 36%", "motion": "stretches P–O antisymmetrically"}, {"frequency_cm-1": 1062, "symmetry": "Bg", "relative_intensity": null, "raman_active": true, "kinetic_energy": "O 62%, P 38%", "motion": "stretches P–O antisymmetrically"}, {"frequency_cm-1": 1062, "symmetry": "Bu (⊥ b)", "relative_intensity": 23, "raman_active": false, "kinetic_energy": "O 65%, P 35%", "motion": "stretches P–O"}, {"frequency_cm-1": 1067, "symmetry": "Au (∥ b)", "relative_intensity": 7, "raman_active": false, "kinetic_energy": "O 67%, P 33%", "motion": "stretches P–O"}, {"frequency_cm-1": 1086, "symmetry": "Au (∥ b)", "relative_intensity": 54, "raman_active": false, "kinetic_energy": "O 59%, P 41%", "motion": "stretches P–O antisymmetrically"}, {"frequency_cm-1": 1088, "symmetry": "Bu (⊥ b)", "relative_intensity": 97, "raman_active": false, "kinetic_energy": "O 59%, P 41%", "motion": "stretches P–O antisymmetrically"}, {"frequency_cm-1": 1088, "symmetry": "Ag", "relative_intensity": null, "raman_active": true, "kinetic_energy": "O 58%, P 42%", "motion": "stretches P–O antisymmetrically"}, {"frequency_cm-1": 1109, "symmetry": "Au (∥ b)", "relative_intensity": 21, "raman_active": false, "kinetic_energy": "O 57%, P 43%", "motion": "stretches P–O antisymmetrically"}, {"frequency_cm-1": 1118, "symmetry": "Bu (⊥ b)", "relative_intensity": 31, "raman_active": false, "kinetic_energy": "O 56%, P 44%", "motion": "stretches P–O antisymmetrically"}, {"frequency_cm-1": 1125, "symmetry": "Ag", "relative_intensity": null, "raman_active": true, "kinetic_energy": "O 60%, P 40%", "motion": "stretches P–O antisymmetrically"}, {"frequency_cm-1": 1132, "symmetry": "Bg", "relative_intensity": null, "raman_active": true, "kinetic_energy": "O 56%, P 44%", "motion": "stretches P–O antisymmetrically"}, {"frequency_cm-1": 1139, "symmetry": "Ag", "relative_intensity": null, "raman_active": true, "kinetic_energy": "O 56%, P 43%", "motion": "stretches P–O antisymmetrically"}, {"frequency_cm-1": 1165, "symmetry": "Au (∥ b)", "relative_intensity": 28, "raman_active": false, "kinetic_energy": "O 55%, P 45%", "motion": "stretches P–O antisymmetrically"}, {"frequency_cm-1": 1167, "symmetry": "Bg", "relative_intensity": null, "raman_active": true, "kinetic_energy": "O 57%, P 43%", "motion": "stretches P–O antisymmetrically"}, {"frequency_cm-1": 1175, "symmetry": "Bu (⊥ b)", "relative_intensity": 65, "raman_active": false, "kinetic_energy": "O 55%, P 45%", "motion": "stretches P–O antisymmetrically"}, {"frequency_cm-1": 1211, "symmetry": "Bg", "relative_intensity": null, "raman_active": true, "kinetic_energy": "O 57%, P 43%", "motion": "stretches P–O antisymmetrically"}]}, "structure": {"cell": {"a": 7.375, "b": 7.649, "c": 9.469, "beta": 111.85}, "sites": [["Ca", "2a", 0, 0, 0], ["Co", "2b", 0.5, 0, 0], ["Co", "4e", 0.3128, 0.1275, 0.4743], ["P", "4e", 0.0969, 0.0655, 0.7041], ["P", "4e", 0.3796, 0.7044, 0.1917], ["O", "4e", 0.1074, 0.5238, 0.804], ["O", "4e", 0.1194, 0.1925, 0.5893], ["O", "4e", 0.1743, 0.6219, 0.1759], ["O", "4e", 0.2236, 0.118, 0.8692], ["O", "4e", 0.3289, 0.6226, 0.6078], ["O", "4e", 0.4711, 0.5789, 0.1128], ["O", "4e", 0.4912, 0.713, 0.3629]], "relaxed_in": "r²SCAN+U (U = 2.3 eV on Co)", "starting_structure": "a calculated one from the Materials Project"}, "ground_state": {"method": "r²SCAN+U", "program": "dft", "energy_above_hull_meV_per_atom": 0, "magnetic_order": "antiferromagnetic"}, "notes_on_the_results": {"notes": ["The second strongest line, at 1088 cm⁻¹, is 97% as strong as the strongest, so a small error could make them change places.", "The Born charges, as means over directions and each element's atoms, are 2.60 for Ca, 2.34 for Co, 3.62 for P and −1.72 for O. A line's dipole needn't follow from the mean Born charges, since their principal values run from −3.25 to −1.00 for O."]}, "run_times": {"this_property": ["r²SCAN+U finite-difference Γ-point phonons with their ground state (44 atoms, 3×3×3 k-mesh, spin-polarised): 73 min on 16 vCPUs (AMD EPYC).", "r²SCAN+U single point with Berry-phase polarisation, 67 runs (44 atoms, 3×3×3 k-mesh, spin-polarised): 3.5 to 7.3 min each on 16 vCPUs (AMD EPYC), summing to 5.8 h.", "HSE06 single point (44 atoms, 6 k-points, spin-polarised): 16 min on 16 vCPUs (AMD EPYC).", "HSE06 DFPT permittivity and Born charges with their ground state (44 atoms, 6 k-points, spin-polarised): 45 min on 32 vCPUs (AMD EPYC).", "Together these used 140 vCPU-hours."]}}